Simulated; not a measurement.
{"formula": "ScTiIrO6", "space_group": "P-31c", "property": "Bader charges", "method": {"name": "r²SCAN, with Bader's analysis of the density", "program": "our DFT code", "known_error": "In our tests on over 100 crystals, our DFT code's and VASP's mean charges of an element differed by 0.01 e in the median, and by about 0.3 e at most, in perchlorates, where our DFT code's match a calculation with all the electrons."}, "notes": ["A Bader charge is not an oxidation state: in a salt it's usually smaller, and in an alloy it also counts how the atoms share the space.", "Our own script averages the atoms' charges, and gives any maximum of the density on a bond between two like atoms of a non-metal or metalloid to those atoms.", "The values leave out spin–orbit coupling.", "The remaining notes are on the crystal's structure and ground state.", "The magnetic orders were compared without spin–orbit coupling, which is strong on Ir, and can change which is lowest.", "r²SCAN can choose the wrong magnetic order, or give one to a crystal that really has none."], "caution": "The crystal's structure or ground state is in some doubt; see the notes after the results.", "structure": {"cell": {"a": 5.027, "c": 9.184}, "sites": [["Sc", "2b", 0, 0, 0], ["Ti", "2c", "1/3", "2/3", 0.25], ["Ir", "2d", "2/3", "1/3", 0.25], ["O", "12i", 0.0004, 0.3446, 0.1343]], "relaxed_in": "r²SCAN", "starting_structure": "a calculated one from the Alexandria database"}, "values": {"mean_charges_e": {"Sc": 2.18, "Ti": 2.34, "Ir": 2.02, "O": -1.09}, "mean_basin_volumes_Å3": {"Sc": 8.6, "Ti": 6.8, "Ir": 11.3, "O": 12.3}}, "ground_state": {"method": "r²SCAN", "program": "our DFT code", "energy_above_hull_meV_per_atom": 74, "magnetic_order": "antiferromagnetic", "kind_of_order_is_decided_in_this_method": false}, "notes_on_the_results": {"notes": ["The remaining notes are on the crystal's structure and ground state.", "The magnetic order is undecided, since the lowest states are too close to rank with confidence.", "The Ir ions lie on a symmetry axis and, by a rough count from the net moment, may have their d level partly filled, and no run started from a Jahn–Teller distortion that alternates from ion to ion. So r²SCAN could have missed a gap that needs such a distortion, or an order of the orbitals or charges.", "Without a U, the gap in r²SCAN of a compound with moments on an open d shell can be several times too narrow.", "By the formula's charges, its Ir has four 5d electrons, and in an octahedron spin–orbit coupling usually leaves such an ion with no moment (J = 0). So the real crystal may well have no moments on Ir, and no order of them. In our tests K₂OsBr₆ and Ba₂YIrO₆ kept their moments even with the coupling, though both are really non-magnetic (Warzanowski et al., doi:10.1103/PhysRevB.108.125120, 2023; and Hammerath et al., arXiv:1707.06027, 2017)."]}, "run_times": {"this_property": ["Our DFT code, r²SCAN single point with Bader charges (18 atoms, 600 k-points, spin-polarised): 42 s on 16 vCPUs (AMD EPYC)."]}}